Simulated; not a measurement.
{"material": "amorphous Hf₂Si₂O₅N₂", "defect": "Se in place of Si", "method": "These results are calculated by density functional theory, in the hybrid HSE06 unless a key names another functional. The film is modelled by 6 periodic cells, with no surface, which were chosen from 12 for a low energy, a wide gap and few dangling bonds. First the learned potential PET-MAD-S 1.6 quenched them from the melt at about 70 K/ps, with springs to keep hot anions from pairing. r²SCAN then aged each by keeping whichever of over 100 local disturbances lowered it, and r²SCAN+rVV10 relaxed it to zero stress. Plain r²SCAN then relaxed its atoms once more. Each site is a random Si atom of a cell. The film only relaxes about the defect, and isn't melted or annealed with it, so an impurity that was there during growth may be bonded otherwise. Our plane-wave PAW DFT code relaxed each charge at fixed volume and spin, first in r²SCAN (500 eV) from distorted starts and from the neighbouring charges' structures, and then in HSE06 (450 eV) from the best of those, at Γ. Spin–orbit coupling and zero-point motion are left out. Charged cells have Kumagai and Oba's correction, and vertical levels that of Gake et al., both in our own code, with the film's dielectric constants from perturbation theory in r²SCAN, at Γ in one to three of its cells.", "known_error": "In our tests, mostly on vacancies, H and main-group guests in oxides and nitrides, a site's thermodynamic level in HSE06 moved by 0.05 eV in VASP at the same structures (root mean square), by 0.2 in a cell four times as large, and by 0.2 with 60% more starts, which moved a mean of six sites by 0.1. Most hardly moved, and a few by 1 eV or more. Those starts moved HSE06's vertical levels by 0.4 eV, and formation energies in both HSE06 and r²SCAN by 0.2, apart from two sites in Si₃N₄. Where we compared them, HSE06's gaps of such cells lay from about 1.5 eV under measured ones (SiO₂ and AlN) to about 1 over (Nb₂O₅), so whether a level near an edge is in a real film's gap isn't settled.", "check_against_measurements": "We found no measured level of an identified defect in an amorphous nitride. In HSE06, eleven vertical levels in amorphous oxides were 0.9 eV from measured absorption, photoemission and detrapping energies (root mean square), which misses our bar of 0.6, though an absorption also has the attraction that these leave out. The error in a change was 1.2 eV, against 2.1 for predicting none. HSE06's thermodynamic levels in two silicate glasses failed against redox potentials in melts: under 80% of pairs were in order, and changes were worse than predicting none. A melt compensates each charge and these cells don't, and the errors follow the defect's charge, by about 1 eV for each unit.", "definitions": "A level is the Fermi level at which two relaxed charges are equal in energy, whatever barrier lies between them. A vertical level keeps the atoms of its first charge, and has no attraction between electron and hole. Each method's edges are its own highest filled and lowest empty levels of the same cell with nothing added. They can be tail states, and they and the film's own traps can lie on the miscoordinated atoms that a fast quench leaves. U is the level at which a charge gains an electron less that at which it loses one. It is given only at sites where every carrier is on or beside the defect, and the spin on the Se changes in both steps with no bond between anions made or broken, so its mean needn't be the difference of the mean levels. A carrier counts as spread if under about half of it lies in a sphere of 15 atoms' volume. So small a cell can't hold a shallow, hydrogen-like state. A state with no unpaired electron is spin-restricted. Each method has its own state of each charge, which is the lowest that it found, except that one with a spread carrier has to be 0.7 eV lower to count, and one with a carrier trapped elsewhere 0.5 eV. Charges that weren't tried can be lower, as the film itself can trap further carriers. A bond is any contact within 0.45 Å of the covalent radii's sum that no third atom bridges at over 80°. Formation energies have the Fermi level at the method's own valence edge, and exchange atoms with trigonal Se and Si. They leave out what the glass itself gained, where undoing the defect shows a gain. If the Se held all the change, its formal valence would be the charge plus 4.", "charges_tried": ["+2", "+1", "0", "−1"], "sites": 6, "levels": [{"charges": "+2/+1", "above_valence_edge_in_hse06_ev": {"mean": 1.12, "standard_deviation": 0.53, "sites": 6}, "below_conduction_edge_in_hse06_ev": {"mean": 3.26, "standard_deviation": 0.55, "sites": 6}, "above_valence_edge_by_site_in_hse06_ev": [0.96, 0.72, 1.71, 0.38, 1.32, 1.64], "above_valence_edge_where_all_carriers_are_on_or_beside_the_defect_in_hse06_ev": {"mean": 0.72, "sites": 1}, "above_valence_edge_in_r2scan_ev": {"mean": 0.32, "standard_deviation": 0.46, "sites": 6}, "notes_on_hse06": ["At 4 of the 6 sites a carrier lies mainly on the film's atoms beyond the defect's first neighbours at charge +2 and +1, in a trap that the film has anyway or that the defect made.", "At 1 of the 6 sites a carrier lies mainly on the film's atoms beyond the defect's first neighbours at charge +1, in a trap that the film has anyway or that the defect made."]}, {"charges": "+1/0", "above_valence_edge_in_hse06_ev": {"mean": 0.75, "standard_deviation": 0.19, "sites": 6}, "below_conduction_edge_in_hse06_ev": {"mean": 3.63, "standard_deviation": 0.3, "sites": 6}, "above_valence_edge_by_site_in_hse06_ev": [0.88, 0.58, 0.93, 0.89, 0.46, 0.79], "above_valence_edge_where_all_carriers_are_on_or_beside_the_defect_in_hse06_ev": {"mean": 0.58, "sites": 1}, "above_valence_edge_in_r2scan_ev": {"mean": 0.22, "standard_deviation": 0.18, "sites": 6}, "notes_on_hse06": ["At 5 of the 6 sites a carrier lies mainly on the film's atoms beyond the defect's first neighbours at charge +1, in a trap that the film has anyway or that the defect made."]}, {"charges": "0/−1", "above_valence_edge_in_hse06_ev": {"mean": 2.35, "standard_deviation": 0.58, "sites": 6}, "below_conduction_edge_in_hse06_ev": {"mean": 2.04, "standard_deviation": 0.53, "sites": 6}, "above_valence_edge_by_site_in_hse06_ev": [1.86, 1.8, 2.11, 2.61, 3.35, 2.35], "above_valence_edge_in_r2scan_ev": {"mean": 1.58, "standard_deviation": 0.57, "sites": 6}}, {"charges": "+2/0", "above_valence_edge_in_hse06_ev": {"mean": 0.94, "standard_deviation": 0.28, "sites": 6}, "below_conduction_edge_in_hse06_ev": {"mean": 3.45, "standard_deviation": 0.34, "sites": 6}, "above_valence_edge_by_site_in_hse06_ev": [0.92, 0.65, 1.32, 0.64, 0.89, 1.21], "above_valence_edge_where_all_carriers_are_on_or_beside_the_defect_in_hse06_ev": {"mean": 0.93, "standard_deviation": 0.4, "sites": 2}, "above_valence_edge_in_r2scan_ev": {"mean": 0.27, "standard_deviation": 0.26, "sites": 6}, "notes_on_hse06": ["At 4 of the 6 sites a carrier lies mainly on the film's atoms beyond the defect's first neighbours at charge +2, in a trap that the film has anyway or that the defect made."]}], "vertical_levels": [{"from_charge": "+2", "to_charge": "+1", "above_valence_edge_in_hse06_ev": {"mean": 3.37, "sites": 1}, "below_conduction_edge_in_hse06_ev": {"mean": 0.81, "sites": 1}, "above_valence_edge_by_site_in_hse06_ev": [null, 3.37, null, null, null, null], "notes_on_hse06": ["At 5 of the 6 sites there is no value, as a carrier lay away from the defect, the orbital nearest the gap wasn't the defect's, the changed state wasn't found on it, or a calculation failed. The mean leaves such sites out."]}, {"from_charge": "+1", "to_charge": "0", "above_valence_edge_in_hse06_ev": {"mean": 2.21, "sites": 1}, "below_conduction_edge_in_hse06_ev": {"mean": 1.96, "sites": 1}, "above_valence_edge_by_site_in_hse06_ev": [null, 2.21, null, null, null, null], "notes_on_hse06": ["At 5 of the 6 sites there is no value, as a carrier lay away from the defect, the orbital nearest the gap wasn't the defect's, the changed state wasn't found on it, or a calculation failed. The mean leaves such sites out."]}, {"from_charge": "0", "to_charge": "−1", "above_valence_edge_in_hse06_ev": {"mean": 4.49, "standard_deviation": 0.17, "sites": 3}, "below_conduction_edge_in_hse06_ev": {"mean": 0.03, "standard_deviation": 0.18, "sites": 3}, "above_valence_edge_by_site_in_hse06_ev": [4.68, null, null, 4.41, 4.38, null], "notes_on_hse06": ["At 2 of the 6 sites it lies within the conduction band.", "At 3 of the 6 sites there is no value, as a carrier lay away from the defect, the orbital nearest the gap wasn't the defect's, the changed state wasn't found on it, or a calculation failed. The mean leaves such sites out."]}, {"from_charge": "−1", "to_charge": "0", "above_valence_edge_in_hse06_ev": {"mean": 0.59, "standard_deviation": 0.46, "sites": 5}, "below_conduction_edge_in_hse06_ev": {"mean": 3.84, "standard_deviation": 0.34, "sites": 5}, "above_valence_edge_by_site_in_hse06_ev": [0.59, null, 0.24, 0.39, 1.38, 0.36], "notes_on_hse06": ["At 1 of the 6 sites there is no value, as a carrier lay away from the defect, the orbital nearest the gap wasn't the defect's, the changed state wasn't found on it, or a calculation failed. The mean leaves such sites out."]}], "states_in_hse06": [{"charge": "+2", "sites_by_where_its_carriers_lie": {"some trapped elsewhere in the film": 4, "on or beside the defect": 2}, "sites_where_it_is_the_lowest_of_the_charges_tried_somewhere_in_the_gap": 6, "sites_by_unpaired_electrons": {"0": 5, "2": 1}, "sites_by_element_with_most_spin": {"N": 1}, "sites_with_a_new_bond_between_anions": {"N–N": 3}, "the_guests_spin_and_bonds_are_of": "the 2 of these sites with no carrier elsewhere", "bonds_of_the_added_Se": {"O": {"mean_number": 2.5, "mean_length_angstrom": 1.67}, "N": {"mean_number": 1.5, "mean_length_angstrom": 1.68}}, "formation_energy_in_r2scan_ev": {"mean": 6.57, "standard_deviation": 0.94, "sites": 6}}, {"charge": "+1", "sites_by_where_its_carriers_lie": {"some trapped elsewhere in the film": 5, "on or beside the defect": 1}, "sites_where_it_is_the_lowest_of_the_charges_tried_somewhere_in_the_gap": 1, "sites_by_unpaired_electrons": {"1": 6}, "sites_by_element_with_most_spin": {"N": 5, "Se": 1}, "sites_with_a_new_bond_between_anions": {"N–O": 1}, "the_guests_spin_and_bonds_are_of": "the 1 of these sites with no carrier elsewhere", "spin_on_the_added_Se_where_the_state_has_unpaired_electrons": {"mean": 0.51, "sites": 1}, "bonds_of_the_added_Se": {"N": {"mean_number": 2.0, "mean_length_angstrom": 1.81}}, "formation_energy_in_r2scan_ev": {"mean": 6.89, "standard_deviation": 0.98, "sites": 6}}, {"charge": "0", "sites_by_where_its_carriers_lie": {"on or beside the defect": 6}, "sites_where_it_is_the_lowest_of_the_charges_tried_somewhere_in_the_gap": 6, "sites_by_unpaired_electrons": {"0": 6}, "bonds_of_the_added_Se": {"O": {"mean_number": 1.8, "mean_length_angstrom": 1.77}, "N": {"mean_number": 1.3, "mean_length_angstrom": 1.76}, "Hf": {"mean_number": 0.3, "mean_length_angstrom": 3.02}}, "formation_energy_in_r2scan_ev": {"mean": 7.11, "standard_deviation": 1.0, "sites": 6}}, {"charge": "−1", "sites_by_where_its_carriers_lie": {"on or beside the defect": 6}, "sites_where_it_is_the_lowest_of_the_charges_tried_somewhere_in_the_gap": 6, "sites_by_unpaired_electrons": {"1": 6}, "sites_by_element_with_most_spin": {"Se": 6}, "spin_on_the_added_Se_where_the_state_has_unpaired_electrons": {"mean": 0.51, "standard_deviation": 0.08, "sites": 6}, "bonds_of_the_added_Se": {"O": {"mean_number": 1.2, "mean_length_angstrom": 1.8}, "N": {"mean_number": 1.0, "mean_length_angstrom": 1.76}, "Hf": {"mean_number": 0.3, "mean_length_angstrom": 2.9}}, "formation_energy_in_r2scan_ev": {"mean": 8.68, "standard_deviation": 0.9, "sites": 6}}], "film": {"cells": 6, "atoms_in_a_cell": {"Hf": 20, "N": 20, "O": 50, "Si": 20}, "atoms_of_all_its_cells_by_number_of_bonds_in_r2scan": {"Hf": {"4": 2, "5": 24, "6": 61, "7": 29, "8": 3, "9": 1}, "N": {"3": 69, "4": 50, "5": 1}, "O": {"2": 114, "3": 172, "4": 14}, "Si": {"4": 116, "5": 4}}, "density_in_r2scan_rvv10_g_per_cm3": 6.23, "static_dielectric_constant_in_r2scan": 11.96, "electronic_dielectric_constant_in_r2scan": 3.82, "gap_in_hse06_ev": 4.39, "gap_in_r2scan_ev": 3.43, "cells_found_to_trap_one_hole_stably_with_nothing_added_in_hse06": "6 of 6", "level_of_that_hole_above_valence_edge_in_hse06_ev": {"mean": 0.72, "standard_deviation": 0.17, "sites": 6}, "cells_found_to_trap_one_electron_stably_with_nothing_added_in_hse06": "6 of 6", "level_of_that_electron_above_valence_edge_in_hse06_ev": {"mean": 3.81, "standard_deviation": 0.25, "sites": 6}}, "run_times": ["a batch of r²SCAN relaxations in our DFT code, 156 runs (110 atoms): 11 to 1,686 s each on 16 vCPUs (AMD EPYC, Intel Xeon).", "a batch of HSE06 relaxations in our DFT code, 38 runs (110 atoms): 49 to 786 s each on 16 vCPUs (AMD EPYC, Intel Xeon).", "a batch of HSE06 single points in our DFT code, 6 runs (110 atoms): 55 to 4,322 s each on 16 vCPUs (AMD EPYC)."]}